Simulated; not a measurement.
{"formula": "ScTiZn6", "space_group": "P-6m2", "property": "Bader charges", "method": {"name": "r²SCAN, with Bader's analysis of the density", "program": "our DFT code", "known_error": "In our tests on over 100 crystals, our DFT code's and VASP's mean charges of an element differed by 0.01 e in the median, and by about 0.3 e at most, in perchlorates, where our DFT code's match a calculation with all the electrons."}, "notes": ["A Bader charge is not an oxidation state: in a salt it's usually smaller, and in an alloy it also counts how the atoms share the space.", "Our own script averages the atoms' charges, and gives any maximum of the density on a bond between two like atoms of a non-metal or metalloid to those atoms.", "Electrons between the atoms, as in an electride, count as an atom's unless the density has a maximum there."], "structure": {"cell": {"a": 5.704, "c": 4.309}, "sites": [["Sc", "1a", 0, 0, 0], ["Ti", "1d", "1/3", "2/3", 0.5], ["Zn", "3j", 0.5023, 0.4977, 0], ["Zn", "3k", 0.8254, 0.1746, 0.5]], "relaxed_in": "r²SCAN", "starting_structure": "a calculated one from the Alexandria database"}, "values": {"mean_charges_e": {"Sc": 1.45, "Ti": 1.25, "Zn": -0.45}, "mean_basin_volumes_Å3": {"Sc": 11.0, "Ti": 11.6, "Zn": 16.5}}, "ground_state": {"method": "r²SCAN", "program": "our DFT code", "energy_above_hull_meV_per_atom": 39, "magnetic_order": "none"}, "run_times": {"this_property": ["Our DFT code, r²SCAN single point with Bader charges (8 atoms, 972 k-points): 27 s on 4 vCPUs (AMD EPYC)."]}}